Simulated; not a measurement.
{"formula": "RaSrCaMoO6", "space_group": "F-43m", "property": "electric field gradients and quadrupole couplings", "method": {"name": "r²SCAN", "program": "dft", "known_error": "In our tests on 74 crystals, 83 quadrupole couplings of various elements lay typically 10% from the measured ones, and within 25% four times in five, though small ones can be far off."}, "notes": ["The gradients are for atoms at rest. Vzz is the tensor's principal value of largest size. A coupling is the size of eQVzz/h, for the isotope's tabulated quadrupole moment Q (Stone, IAEA, INDC(NDS)-0833, 2021).", "The values leave out spin–orbit coupling.", "The remaining notes are on the crystal's structure and ground state.", "Nearly all the compounds of Ra from which the hull is built are copies of like elements' compounds, so a missing competing phase is likelier than usual.", "The gap in r²SCAN is typically 20 to 30% too narrow, by our tests."], "structure": {"cell": {"a": 8.374}, "sites": [["Ra", "4a", 0, 0, 0], ["Sr", "4b", 0.5, 0.5, 0.5], ["Ca", "4c", 0.25, 0.25, 0.25], ["Mo", "4d", 0.75, 0.75, 0.75], ["O", "24g", 0.5209, 0.25, 0.25]], "relaxed_in": "r²SCAN", "starting_structure": "a guess, made by putting other elements into another crystal's structure, with its cell estimated from like compounds, by learned potentials and a fit to DFT's volumes"}, "values": {"sites": {"Ra": {"Vzz_1e21_V_per_m2": 0.0}, "Sr": {"Vzz_1e21_V_per_m2": 0.0}, "Ca": {"Vzz_1e21_V_per_m2": 0.0}, "Mo": {"Vzz_1e21_V_per_m2": 0.0}, "O": {"Vzz_1e21_V_per_m2": 0.9, "asymmetry": 0.42, "Vzz_axis": "along ⟨110⟩", "isotope": "17O", "quadrupole_coupling_size_MHz": 0.556, "highest_NQR_line_MHz": 0.162}}}, "ground_state": {"method": "r²SCAN", "program": "dft", "energy_above_hull_meV_per_atom": 43, "magnetic_order": "none"}, "notes_on_the_results": {"notes": ["By Löwdin's projections, O's p orbital along the axis of Vzz holds 1.65 electrons, and the two across it 1.64 each on average. These counts move charge from anions to cations, so they compare only between sites with like neighbours, and to about 0.03 electron. In our tests an imbalance of under 0.2 electron followed the gradient poorly."]}, "run_times": {"this_property": ["r²SCAN single point with electric field gradients (10 atoms, 7×7×7 k-mesh): 12 s on 4 vCPUs (Intel Xeon).", "r²SCAN single point (10 atoms, 7×7×7 k-mesh): 16 s on 4 vCPUs (Intel Xeon).", "Together these used 1.9 vCPU-minutes."]}}